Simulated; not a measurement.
{"formula": "HgCdTe2", "space_group": "P3m1", "property": "point defect", "of": {"defect": "Mn on Cd's site"}, "method": {"name": "r²SCAN+rVV10 supercell at one k-point, searched from several starting structures in PBEsol, corrected for its size, and set against HSE06's band edges", "program": "VASP 6.6.1, with our DFT code for the band edges and the permittivity, and pydefect 0.10.1 for the correction", "known_error": "Twenty-nine levels of Ti to Cu, nearly all in tetrahedral semiconductors, were 0.2 eV from measured ones on average, but both in gaps of over 3.5 eV were 0.8 too high; formation energies were 0.5 eV off for Schottky and Frenkel pairs, nearly all in halides, and a like calculation of neutral oxygen vacancies was 0.8 eV off."}, "notes": ["Where Mn has a partly filled d or f shell, its levels are less sure, since r²SCAN misplaces such a shell.", "Only the nearest neighbours are listed, so longer bonds may be left out.", "The remaining notes are on the crystal's structure and ground state.", "With spin–orbit coupling a gap in r²SCAN+rVV10 is usually too narrow, so it needn't be nearer the real one than the gap without."], "caution": "Some of these results are doubtful; see the notes after them.", "values": {"host_band_gap_eV": 0.61, "stable_charges": [0], "transition_levels": [], "formation_energy_with_fermi_level_at_valence_band_top_eV": {"0": 0.08}, "formation_energy_with_fermi_level_in_mid_gap_eV": 0.08, "growth_for_these_energies": {"favours_the_defect": "most", "chemical_potentials_from_elements_at_0_K_eV": {"Mn": -0.81, "Cd": -0.71}, "in_equilibrium_with": ["the phases into which the crystal would decompose, in its place", "solid CdTe from the Materials Project", "solid MnTe from our own calculations"]}, "unpaired_electrons": {"0": 5}}, "structure": {"cell": {"a": 4.606, "c": 7.556}, "sites": [["Hg", "1a", 0, 0, 0], ["Cd", "1b", "1/3", "2/3", 0.4985], ["Te", "1a", 0, 0, 0.3747], ["Te", "1b", "1/3", "2/3", 0.8731]], "relaxed_in": "r²SCAN+rVV10", "starting_structure": "a calculated one from the Open Quantum Materials Database"}, "ground_state": {"method": "r²SCAN+rVV10", "program": "our DFT code", "energy_above_hull_meV_per_atom": 9, "magnetic_order": "none"}, "notes_on_the_results": {"notes": ["Charges from +3 to −1 were calculated, in a supercell of 48 atoms whose images lie 11.9 Å apart. There, at one mean-value k-point, away from Γ, VASP relaxed 27 defect structures with PBEsol, and then, with r²SCAN+rVV10, the best at each charge that the defect held. A relaxation stops, often at its first step in the second functional, once it is predicted to gain under 4 meV more in the first or 8 meV in the second, and that gain is counted. One that runs out of steps may have up to 50 meV left. The size correction (after Kumagai and Oba) uses a static permittivity of 14.0 to 14.4 by axis, from our DFT code's perturbation theory with r²SCAN. That functional gives this crystal a direct gap of only 0.24 eV, so the permittivity is a rough one, from a coarse k-mesh that avoids the points of high symmetry.", "Aligned by the mean electrostatic potential, HSE06's valence-band top lies 0.20 eV below r²SCAN+rVV10's, and its conduction-band bottom 0.21 eV above r²SCAN+rVV10's, whose gap is 0.20 eV with the supercell's settings. Spin–orbit coupling is left out, and may narrow that gap by up to a few tenths of an eV. Unless it is said below, a deep level stays put while those edges move, so its depth changes by that edge's shift.", "The defect is neutral at every Fermi level, with no level in the gap.", "At a charge of 0, with five unpaired electrons and 97% of the atoms' spin on one Mn, it has 4 Te at 2.73 Å, where Cd had 4 Te at 2.82 Å.", "These energies put the crystal 9 meV per atom above its competing phases of other formulas, which is within the functional's error, so it is taken as level with them, which narrows the chemical potentials' range or fixes them.", "With the Fermi level at the valence-band top, the formation energy is 3.71 eV at a charge of +3, 2.33 eV at +2, 1.93 eV at +1 and 3.53 eV at −1. By these runs those charges are never stable, and in a larger cell the defect may not keep them.", "Elemental Mn is taken as antiferromagnetic, body-centred cubic δ-Mn. That came out below α-Mn, the real form at room temperature, in the collinear magnetic orders that we calculated.", "Another form of this crystal is 5 meV per atom lower, so this one may be unstable to a distortion that this supercell can't hold.", "The remaining notes are on the crystal's structure and ground state.", "In r²SCAN+rVV10, a gap as narrow as this crystal's is often half the real one, or less."]}, "run_times": {"this_property": ["Our DFT code, r²SCAN single point, 2 runs (4 atoms): 4 s (75 k-points) and 8 s (320 k-points) on 4 vCPUs (AMD EPYC).", "Our DFT code, r²SCAN single point with band energies, 4 runs (4 atoms, 196 k-points): from 7 s (bands at 7 k-points) to 11 s (bands at 117 k-points) on 4 vCPUs (AMD EPYC), summing to 35 s.", "Our DFT code, HSE06 single point (4 atoms, 144 k-points): 26 s on 16 vCPUs (AMD EPYC).", "Our DFT code, HSE06 single point with band energies (4 atoms, 144 k-points, bands at 4 k-points): 45 s on 16 vCPUs (AMD EPYC).", "Our DFT code, r²SCAN DFPT permittivity and Born charges with their ground state (4 atoms, 75 k-points): 2.5 min on 4 vCPUs (AMD EPYC).", "Our DFT code, r²SCAN DFPT Γ-point phonons with their ground state (4 atoms, 75 k-points): 6.7 min on 4 vCPUs (AMD EPYC).", "pydefect, finite-size charge corrections, 31 runs: 2 to 3 s each on 4 vCPUs, summing to 71 s.", "Its runs, timed or not, include those on the perfect crystal, and any on an element, but not those behind its hull of competing phases."]}}